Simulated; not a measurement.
{"formula": "RbTmS2", "space_group": "R-3m", "property": "Seebeck coefficient against doping and temperature", "of": {"carriers": "electrons"}, "method": {"name": "Boltzmann equation at a constant relaxation time, on HSE06's bands without spin–orbit coupling, as our own script fitted them to its levels and r²SCAN's", "program": "Our DFT code and BoltzTraP2 26.3.1", "known_error": "In our only tests with gaps over 1 eV in r²SCAN, on three oxides and TiCoSb, whose gaps reach 2.2 eV, it fell short of all 14 measured coefficients, typically by a third. Those tests were with spin–orbit coupling."}, "notes": ["BoltzTraP2 interpolated the bands from 285 k-points that symmetry leaves distinct, and misses further points near the edges by about 1 meV.", "Each mass is that of one parabolic band with as many electrons and the same conductivity or Seebeck coefficient.", "The values without an axis are for grains of all orientations side by side.", "While one sign of carrier conducts, the coefficient depends on how the relaxation time changes with energy, and not on its length. The second set of values has scattering in proportion to the density of states, which in doped crystals missed measurements by more, nearly always falling short, and sometimes had the wrong sign.", "The highest power factor is sought among the dopings of 10¹⁷ to 10²¹ per cm³ that give the coefficient the carriers' own sign, and leave the Fermi level within 0.5 eV of the gap.", "Doping only moves the Fermi level in the static crystal's bands, which is crude at 10²¹ per cm³. Phonon drag and polarons are left out, and whether the crystal can be so doped or so heated isn't calculated.", "The remaining notes are on the crystal's structure and ground state.", "Tm is calculated as trivalent, with its 4f electrons held in the core, so their moment and levels are left out. Its PAW file is pslibrary's, regenerated with an added f projector that was set by agreement with VASP.", "Tm's empty 4f level may really lie below the conduction band, and narrow the gap.", "The gap in r²SCAN+rVV10 is usually too narrow, unless a real 4f level lies inside it."], "caution": "Some of these results are doubtful; see the notes after them.", "values": {"net_doping_per_cm3": [1e+18, 1e+19, 1e+20, 1e+21], "seebeck_coefficient_microvolt_per_K": {"300 K": [-524, -327, -147, -39], "600 K": [-615, -417, -226, -77], "900 K": [-669, -471, -276, -110]}, "seebeck_coefficient_with_scattering_by_density_of_states_microvolt_per_K": {"300 K": [-474, -279, -109, -21], "600 K": [-565, -368, -180, -45], "900 K": [-617, -419, -226, -69]}, "seebeck_coefficient_by_axis_microvolt_per_K": {"a": {"300 K": [-524, -328, -147, -40], "600 K": [-616, -418, -227, -80], "900 K": [-672, -474, -280, -115]}, "c": {"300 K": [-522, -326, -145, -36], "600 K": [-611, -413, -221, -68], "900 K": [-660, -462, -267, -93]}}, "conductivity_over_relaxation_time_1e18_per_ohm_m_s": {"300 K": [0.056, 0.56, 5.5, 50], "600 K": [0.054, 0.54, 5.3, 49], "900 K": [0.052, 0.52, 5.2, 48]}, "conductivity_over_relaxation_time_by_axis_1e18_per_ohm_m_s": {"a": {"300 K": [0.062, 0.62, 6.1, 57], "600 K": [0.06, 0.6, 6.0, 56], "900 K": [0.059, 0.59, 5.8, 56]}, "c": {"300 K": [0.044, 0.44, 4.3, 36], "600 K": [0.042, 0.41, 4.1, 35], "900 K": [0.039, 0.39, 3.8, 33]}}, "fermi_level_above_the_conduction_band_bottom_eV": {"300 K": [-0.09, -0.03, 0.05, 0.27], "600 K": [-0.24, -0.12, 0.01, 0.26], "900 K": [-0.41, -0.23, -0.04, 0.24]}, "conductivity_mass_in_electron_masses": {"300 K": [0.51, 0.51, 0.51, 0.57], "600 K": [0.52, 0.52, 0.53, 0.57], "900 K": [0.54, 0.54, 0.54, 0.58]}, "seebeck_mass_in_electron_masses": {"300 K": [1.3, 1.3, 1.3, 1.3], "600 K": [1.3, 1.3, 1.3, 1.3], "900 K": [1.3, 1.3, 1.3, 1.4]}, "highest_power_factor_over_relaxation_time_1e10_W_per_m_K2_s": {"300 K": 12, "600 K": 33, "900 K": 60}, "doping_at_that_power_factor_per_cm3": {"300 K": 1e+20, "600 K": 3e+20, "900 K": 7e+20}, "seebeck_coefficient_at_that_power_factor_microvolt_per_K": {"300 K": -129, "600 K": -136, "900 K": -133}, "gap_of_these_bands_eV": 3.24}, "structure": {"cell": {"a": 3.978, "c": 22.794}, "sites": [["Rb", "3a", 0, 0, 0], ["Tm", "3b", 0, 0, 0.5], ["S", "6c", 0, 0, 0.2304]], "relaxed_in": "r²SCAN+rVV10", "starting_structure": "a measured one from the Crystallography Open Database"}, "ground_state": {"method": "r²SCAN+rVV10", "program": "our DFT code", "energy_above_hull_meV_per_atom": 0, "magnetic_order_without_4f_moments": "none"}, "notes_on_the_results": {"notes": ["The bands are r²SCAN's, corrected by a fit to HSE06's own levels at 58 k-points. Near the edges the fit misses a point that is left out of it by about 1 meV, on average.", "The bands have a gap of 3.24 eV, against a gap of 2.69 eV in r²SCAN. The 4f electrons of Tm are held in the core. That leaves out their moments, which would scatter the carriers, and their levels, which may lie in the gap and trap them.", "Within 0.3 eV of their bottom, the conduction bands have minima at the zone-boundary point k = (0, 0.5, 1) (3 valleys). Here k is in the reciprocal axes of the conventional cell. Valleys with a barrier of under 15 meV between them count as one.", "These bands leave out spin–orbit coupling, which our DFT code can't give with the PAW files that we made to hold 4f in the core. It would change the coefficient wherever it splits or moves a band's edge. In VASP's r²SCAN, the bands have a gap of 2.64 eV with it, and a gap of 2.70 eV without."]}, "run_times": {"this_property": ["Our DFT code, r²SCAN single point, 2 runs (4 atoms): 7 s (100 k-points) and 9 s (400 k-points) on 4 vCPUs (AMD EPYC).", "Our DFT code, r²SCAN single point with band energies, 7 runs (4 atoms, 100 k-points): from 5 s (bands at 6 k-points) to 11 s (bands at 136 k-points) on 4 vCPUs (AMD EPYC), summing to 56 s.", "Gaussian-process model of a hybrid's correction to the bands, 3 runs: 1 s each on 4 vCPUs (AMD EPYC), summing to 3 s.", "Our DFT code, HSE06 single point with band energies, 2 runs (4 atoms, 50 k-points, light settings): 60 s (bands at 20 k-points) and 71 s (bands at 28 k-points) on 16 vCPUs (AMD EPYC).", "BoltzTraP2, band interpolation and Boltzmann transport (4 atoms, 4 bands, 285 irreducible k-points): 5 s on 4 vCPUs (AMD EPYC).", "BoltzTraP2, band interpolation and search for valleys (4 atoms, 4 bands, 285 irreducible k-points): 4 s on 4 vCPUs (AMD EPYC).", "Together these used 41 vCPU-minutes."]}}